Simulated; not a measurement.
{"material": "amorphous Ge₀.₇Si₀.₃O₂ on 4H-SiC", "family": "amorphous insulators on GaN and silicon carbide", "design": {"channel": "4H-SiC", "host": "Ge", "guest": "Si", "share": 0.3, "nitrogen": 0}, "what": "one periodic stack of amorphous Ge₀.₇Si₀.₃O₂ and 4H-SiC(0001), with two interfaces", "formula": "C120Ge25H24O84Si131", "method": "Quenched from the melt with the learned potential PET-MAD, and partly relaxed in r²SCAN with the channel's inner planes held. The barriers use this stack's line-up, HSE06 edges for the channel, and dielectric-dependent PBE0 edges for the vibrating glass. The channel is two mirrored halves, whose backs are capped with hydrogen and face each other across a gap.", "check_against_measurements": {"summary": "Barriers for holes were compared with 18 photoemission values from three groups, mostly of simple oxides on GaN. A change of insulator within one group's values was 0.63 eV off, against 1.03 eV for predicting no change, but among the metal oxides alone it was hardly better than predicting no change. Barriers for electrons failed the same check (1.6 eV off, no better than no change), and oxynitrides, the interface's own dipole and the other properties are unchecked.", "properties": {"barrier for holes": {"bar": "missed, with an error in a change of 0.63 eV, where 0.5 was allowed and predicting no change gives 1.03", "least_change_taken_as_resolved": "0.65 eV"}}, "failed": {"barrier for electrons": "an error in a change of 1.63 eV, against a bar of 0.50 and 1.60 for predicting no change"}}, "known_limit": "Against 12 measured cases on GaN and SiC, ten of this method's conduction edges were within about 0.8 eV, as often high as low. MgO's was about 3 eV too low, and that of an oxide of Al and Ti 1.5 eV too high. So a change in the barrier for electrons between insulators was no better than predicting none.", "caveats": ["By our own rule, a cell is partly crystallised if its cations' strongest Bragg peak is over half a perfect crystal's. Glassy ones have 0.15 to 0.4 of it, and some lie between.", "The hybrid's gaps of these glasses can miss those of real films by about 2 eV either way. Silica's is 9.9 eV against a measured 8.9 (Afanas'ev and Stesmans, 2000), and MgO's barriers on GaN are 2.3 eV for holes and 0.1 for electrons, against a measured 1.2 and 2.8 (Supardan and colleagues, 2019)."], "quench_ps": 13.8, "partly_crystallised": false, "strongest_bragg_peak_of_the_cations": 0.219, "barriers_ev": {"electrons": 0.967, "holes": 3.345}, "r2scan_gap_at_one_k_point_ev": 2.798, "largest_force_left_ev_angstrom": 0.077, "structure_from_learned_potential": {"lattice_angstrom": [[9.228, 5.328, 0.0], [-9.228, 5.328, 0.0], [0.0, 0.0, 47.402]], "sites_fractional": [["Si", 0.0, 0.5072, 0.5785], ["Si", 0.1715, 0.8349, 0.5793], ["Si", 0.0006, 0.006, 0.5787], ["Si", 0.1651, 0.3355, 0.5766], ["Si", 0.3305, 0.6636, 0.576], ["Si", 0.3282, 0.1707, 0.5799], ["Si", 0.5036, 0.5065, 0.5793], ["Si", 0.6677, 0.8384, 0.5765], ["Si", 0.4962, 0.9948, 0.5779], ["Si", 0.6693, 0.333, 0.5786], ["Si", 0.8316, 0.6641, 0.5789], ["Si", 0.8307, 0.1712, 0.5782], ["C", 0.1662, 0.669, 0.5639], ["C", 0.3331, 0.0044, 0.566], ["C", 0.1653, 0.1681, 0.5637], ["C", 0.3353, 0.4998, 0.5646], ["C", 0.4985, 0.8318, 0.5636], ["C", 0.5002, 0.3358, 0.5671], ["C", 0.6693, 0.67, 0.5651], ["C", 0.8349, 0.0052, 0.5648], ["C", 0.6619, 0.164, 0.5648], ["C", 0.8325, 0.5017, 0.5646], ["C", 0.0002, 0.8343, 0.5676], ["C", 0.9987, 0.3386, 0.5652], ["Si", 0.1662, 0.6671, 0.5248], ["Si", 0.3333, 0.0012, 0.5256], ["Si", 0.1665, 0.1666, 0.5247], ["Si", 0.334, 0.4997, 0.5249], ["Si", 0.4998, 0.8333, 0.5244], ["Si", 0.4996, 0.3334, 0.526], ["Si", 0.6672, 0.6667, 0.5251], ["Si", 0.8341, 0.0014, 0.525], ["Si", 0.6655, 0.166, 0.5251], ["Si", 0.8333, 0.5004, 0.525], ["Si", 0.0001, 0.8333, 0.526], ["Si", 0.9995, 0.3344, 0.5252], ["C", 0.1667, 0.5, 0.5118], ["C", 0.3333, 0.8333, 0.5118], ["C", 0.1667, 1.0, 0.5118], ["C", 0.3333, 0.3333, 0.5118], ["C", 0.5, 0.6667, 0.5118], ["C", 0.5, 0.1667, 0.5118], ["C", 0.6667, 0.5, 0.5118], ["C", 0.8333, 0.8333, 0.5118], ["C", 0.6667, 1.0, 0.5118], ["C", 0.8333, 0.3333, 0.5118], ["C", 0.0, 0.6667, 0.5118], ["C", 0.0, 0.1667, 0.5118], ["Si", 0.1667, 0.5, 0.4719], ["Si", 0.3333, 0.8333, 0.4719], ["Si", 0.1667, 1.0, 0.4719], ["Si", 0.3333, 0.3333, 0.4719], ["Si", 0.5, 0.6667, 0.4719], ["Si", 0.5, 0.1667, 0.4719], ["Si", 0.6667, 0.5, 0.4719], ["Si", 0.8333, 0.8333, 0.4719], ["Si", 0.6667, 1.0, 0.4719], ["Si", 0.8333, 0.3333, 0.4719], ["Si", 0.0, 0.6667, 0.4719], ["Si", 0.0, 0.1667, 0.4719], ["C", 0.1667, 0.6667, 0.4586], ["C", 0.3333, 0.0, 0.4586], ["C", 0.1667, 0.1667, 0.4586], ["C", 0.3333, 0.5, 0.4586], ["C", 0.5, 0.8333, 0.4586], ["C", 0.5, 0.3333, 0.4586], ["C", 0.6667, 0.6667, 0.4586], ["C", 0.8333, 0.0, 0.4586], ["C", 0.6667, 0.1667, 0.4586], ["C", 0.8333, 0.5, 0.4586], ["C", 0.0, 0.8333, 0.4586], ["C", 0.0, 0.3333, 0.4586], ["Si", 0.1667, 0.6667, 0.4188], ["Si", 0.3333, 0.0, 0.4188], ["Si", 0.1667, 0.1667, 0.4188], ["Si", 0.3333, 0.5, 0.4188], ["Si", 0.5, 0.8333, 0.4188], ["Si", 0.5, 0.3333, 0.4188], ["Si", 0.6667, 0.6667, 0.4188], ["Si", 0.8333, 0.0, 0.4188], ["Si", 0.6667, 0.1667, 0.4188], ["Si", 0.8333, 0.5, 0.4188], ["Si", 0.0, 0.8333, 0.4188], ["Si", 0.0, 0.3333, 0.4188], ["C", 1.0, 0.5, 0.4056], ["C", 0.1667, 0.8333, 0.4056], ["C", 0.0, 0.0, 0.4056], ["C", 0.1667, 0.3333, 0.4056], ["C", 0.3333, 0.6667, 0.4056], ["C", 0.3333, 0.1667, 0.4056], ["C", 0.5, 0.5, 0.4056], ["C", 0.6667, 0.8333, 0.4056], ["C", 0.5, 1.0, 0.4056], ["C", 0.6667, 0.3333, 0.4056], ["C", 0.8333, 0.6667, 0.4056], ["C", 0.8333, 0.1667, 0.4056], ["Si", 1.0, 0.5, 0.3657], ["Si", 0.1667, 0.8333, 0.3657], ["Si", 0.0, 0.0, 0.3657], ["Si", 0.1667, 0.3333, 0.3657], ["Si", 0.3333, 0.6667, 0.3657], ["Si", 0.3333, 0.1667, 0.3657], ["Si", 0.5, 0.5, 0.3657], ["Si", 0.6667, 0.8333, 0.3657], ["Si", 0.5, 1.0, 0.3657], ["Si", 0.6667, 0.3333, 0.3657], ["Si", 0.8333, 0.6667, 0.3657], ["Si", 0.8333, 0.1667, 0.3657], ["C", 0.1667, 0.6667, 0.3523], ["C", 0.3333, 0.0, 0.3523], ["C", 0.1667, 0.1667, 0.3523], ["C", 0.3333, 0.5, 0.3523], ["C", 0.5, 0.8333, 0.3523], ["C", 0.5, 0.3333, 0.3523], ["C", 0.6667, 0.6667, 0.3523], ["C", 0.8333, 0.0, 0.3523], ["C", 0.6667, 0.1667, 0.3523], ["C", 0.8333, 0.5, 0.3523], ["C", 0.0, 0.8333, 0.3523], ["C", 0.0, 0.3333, 0.3523], ["H", 0.1667, 0.6667, 0.3298], ["H", 0.3333, 0.0, 0.3298], ["H", 0.1667, 0.1667, 0.3298], ["H", 0.3333, 0.5, 0.3298], ["H", 0.5, 0.8333, 0.3298], ["H", 0.5, 0.3333, 0.3298], ["H", 0.6667, 0.6667, 0.3298], ["H", 0.8333, 0.0, 0.3298], ["H", 0.6667, 0.1667, 0.3298], ["H", 0.8333, 0.5, 0.3298], ["H", 0.0, 0.8333, 0.3298], ["H", 0.0, 0.3333, 0.3298], ["Si", 0.9985, 0.5028, 0.9994], ["Si", 0.1715, 0.8361, 0.0019], ["Si", 0.0066, 0.996, 0.9994], ["Si", 0.1687, 0.3363, 0.9996], ["Si", 0.3338, 0.6676, 0.0011], ["Si", 0.3353, 0.1791, 0.9988], ["Si", 0.5063, 0.501, 0.0023], ["Si", 0.6638, 0.8275, 0.9992], ["Si", 0.4995, 0.9989, 0.9999], ["Si", 0.665, 0.3285, 0.0007], ["Si", 0.8331, 0.6617, 0.0014], ["Si", 0.8324, 0.159, 0.9971], ["C", 0.1669, 0.6664, 0.0139], ["C", 0.3361, 0.0074, 0.0127], ["C", 0.1657, 0.1681, 0.0132], ["C", 0.3366, 0.5015, 0.0134], ["C", 0.5013, 0.8336, 0.0136], ["C", 0.5026, 0.3341, 0.0144], ["C", 0.6699, 0.6678, 0.014], ["C", 0.835, 0.9951, 0.0112], ["C", 0.6684, 0.1625, 0.0124], ["C", 0.8316, 0.4958, 0.014], ["C", 0.0015, 0.8295, 0.0137], ["C", 0.9981, 0.3325, 0.0109], ["Si", 0.1664, 0.6663, 0.0534], ["Si", 0.3342, 0.0021, 0.0529], ["Si", 0.1664, 0.1669, 0.0528], ["Si", 0.3337, 0.5002, 0.0533], ["Si", 0.5006, 0.8337, 0.0532], ["Si", 0.5001, 0.333, 0.0536], ["Si", 0.6673, 0.6672, 0.0536], ["Si", 0.8336, 0.9994, 0.0522], ["Si", 0.6673, 0.1656, 0.0527], ["Si", 0.833, 0.4991, 0.0534], ["Si", 0.0003, 0.8328, 0.0534], ["Si", 0.999, 0.3327, 0.0521], ["C", 0.1667, 0.5, 0.0663], ["C", 0.3333, 0.8333, 0.0663], ["C", 0.1667, 1.0, 0.0663], ["C", 0.3333, 0.3333, 0.0663], ["C", 0.5, 0.6667, 0.0663], ["C", 0.5, 0.1667, 0.0663], ["C", 0.6667, 0.5, 0.0663], ["C", 0.8333, 0.8333, 0.0663], ["C", 0.6667, 1.0, 0.0663], ["C", 0.8333, 0.3333, 0.0663], ["C", 0.0, 0.6667, 0.0663], ["C", 0.0, 0.1667, 0.0663], ["Si", 0.1667, 0.5, 0.1062], ["Si", 0.3333, 0.8333, 0.1062], ["Si", 0.1667, 1.0, 0.1062], ["Si", 0.3333, 0.3333, 0.1062], ["Si", 0.5, 0.6667, 0.1062], ["Si", 0.5, 0.1667, 0.1062], ["Si", 0.6667, 0.5, 0.1062], ["Si", 0.8333, 0.8333, 0.1062], ["Si", 0.6667, 1.0, 0.1062], ["Si", 0.8333, 0.3333, 0.1062], ["Si", 0.0, 0.6667, 0.1062], ["Si", 0.0, 0.1667, 0.1062], ["C", 0.1667, 0.6667, 0.1195], ["C", 0.3333, 0.0, 0.1195], ["C", 0.1667, 0.1667, 0.1195], ["C", 0.3333, 0.5, 0.1195], ["C", 0.5, 0.8333, 0.1195], ["C", 0.5, 0.3333, 0.1195], ["C", 0.6667, 0.6667, 0.1195], ["C", 0.8333, 0.0, 0.1195], ["C", 0.6667, 0.1667, 0.1195], ["C", 0.8333, 0.5, 0.1195], ["C", 0.0, 0.8333, 0.1195], ["C", 0.0, 0.3333, 0.1195], ["Si", 0.1667, 0.6667, 0.1594], ["Si", 0.3333, 0.0, 0.1594], ["Si", 0.1667, 0.1667, 0.1594], ["Si", 0.3333, 0.5, 0.1594], ["Si", 0.5, 0.8333, 0.1594], ["Si", 0.5, 0.3333, 0.1594], ["Si", 0.6667, 0.6667, 0.1594], ["Si", 0.8333, 0.0, 0.1594], ["Si", 0.6667, 0.1667, 0.1594], ["Si", 0.8333, 0.5, 0.1594], ["Si", 0.0, 0.8333, 0.1594], ["Si", 0.0, 0.3333, 0.1594], ["C", 1.0, 0.5, 0.1725], ["C", 0.1667, 0.8333, 0.1725], ["C", 0.0, 0.0, 0.1725], ["C", 0.1667, 0.3333, 0.1725], ["C", 0.3333, 0.6667, 0.1725], ["C", 0.3333, 0.1667, 0.1725], ["C", 0.5, 0.5, 0.1725], ["C", 0.6667, 0.8333, 0.1725], ["C", 0.5, 1.0, 0.1725], ["C", 0.6667, 0.3333, 0.1725], ["C", 0.8333, 0.6667, 0.1725], ["C", 0.8333, 0.1667, 0.1725], ["Si", 1.0, 0.5, 0.2125], ["Si", 0.1667, 0.8333, 0.2125], ["Si", 0.0, 0.0, 0.2125], ["Si", 0.1667, 0.3333, 0.2125], ["Si", 0.3333, 0.6667, 0.2125], ["Si", 0.3333, 0.1667, 0.2125], ["Si", 0.5, 0.5, 0.2125], ["Si", 0.6667, 0.8333, 0.2125], ["Si", 0.5, 1.0, 0.2125], ["Si", 0.6667, 0.3333, 0.2125], ["Si", 0.8333, 0.6667, 0.2125], ["Si", 0.8333, 0.1667, 0.2125], ["C", 0.1667, 0.6667, 0.2258], ["C", 0.3333, 0.0, 0.2258], ["C", 0.1667, 0.1667, 0.2258], ["C", 0.3333, 0.5, 0.2258], ["C", 0.5, 0.8333, 0.2258], ["C", 0.5, 0.3333, 0.2258], ["C", 0.6667, 0.6667, 0.2258], ["C", 0.8333, 0.0, 0.2258], ["C", 0.6667, 0.1667, 0.2258], ["C", 0.8333, 0.5, 0.2258], ["C", 0.0, 0.8333, 0.2258], ["C", 0.0, 0.3333, 0.2258], ["H", 0.1667, 0.6667, 0.2483], ["H", 0.3333, 0.0, 0.2483], ["H", 0.1667, 0.1667, 0.2483], ["H", 0.3333, 0.5, 0.2483], ["H", 0.5, 0.8333, 0.2483], ["H", 0.5, 0.3333, 0.2483], ["H", 0.6667, 0.6667, 0.2483], ["H", 0.8333, 0.0, 0.2483], ["H", 0.6667, 0.1667, 0.2483], ["H", 0.8333, 0.5, 0.2483], ["H", 0.0, 0.8333, 0.2483], ["H", 0.0, 0.3333, 0.2483], ["Ge", 0.3313, 0.1739, 0.903], ["Si", 0.2185, 0.8986, 0.8095], ["O", 0.3455, 0.6986, 0.8638], ["O", 0.4378, 0.6206, 0.814], ["O", 0.5179, 0.5289, 0.614], ["O", 0.0305, 0.9834, 0.9659], ["O", 0.3409, 0.2197, 0.9654], ["O", 0.8437, 0.3748, 0.6579], ["O", 0.1844, 0.3578, 0.9655], ["O", 0.1478, 0.8185, 0.7151], ["O", 0.6557, 0.3164, 0.9668], ["Ge", 0.336, 0.8312, 0.9499], ["O", 0.3017, 0.8071, 0.8143], ["Si", 0.9625, 0.264, 0.7711], ["O", 0.2548, 0.9979, 0.6666], ["O", 0.645, 0.8036, 0.9645], ["Si", 0.4279, 0.2043, 0.8395], ["O", 0.8202, 0.1755, 0.6121], ["O", 0.2697, 0.1067, 0.7406], ["O", 0.2399, 0.2598, 0.9151], ["O", 0.7942, 0.3767, 0.81], ["O", 0.2291, 0.3217, 0.8115], ["Ge", 0.1486, 0.8148, 0.678], ["O", 0.7305, 0.7831, 0.6588], ["O", 0.1191, 0.7722, 0.8745], ["Si", 0.4955, 0.9108, 0.716], ["O", 0.7193, 0.7026, 0.9166], ["Ge", 0.6547, 0.3005, 0.9301], ["O", 0.13, 0.2067, 0.6586], ["O", 0.7443, 0.9514, 0.9063], ["O", 0.5096, 0.3005, 0.9139], ["Si", 0.1198, 0.3033, 0.6845], ["Ge", 0.8478, 0.0832, 0.7206], ["O", 0.0043, 0.5334, 0.6127], ["O", 0.2243, 0.2954, 0.7086], ["Si", 0.0989, 0.3377, 0.825], ["O", 0.4702, 0.4573, 0.7705], ["O", 0.1081, 0.5204, 0.8991], ["Ge", 0.7605, 0.3822, 0.8454], ["O", 0.8075, 0.4681, 0.9225], ["O", 0.6196, 0.5138, 0.7201], ["O", 0.4863, 0.9833, 0.965], ["O", 0.7219, 0.0645, 0.6584], ["O", 0.9659, 0.2428, 0.9135], ["O", 0.1633, 0.3255, 0.6108], ["O", 0.4851, 0.3652, 0.8255], ["Ge", 0.1449, 0.1647, 0.7351], ["O", 0.9863, 0.9606, 0.9134], ["O", 0.7953, 0.5648, 0.7709], ["O", 0.6984, 0.3407, 0.6122], ["O", 0.6662, 0.9553, 0.7144], ["Si", 0.9097, 0.5897, 0.9452], ["O", 0.2983, 0.1779, 0.6143], ["Ge", 0.2194, 0.6967, 0.8877], ["O", 0.189, 0.8441, 0.9667], ["Si", 0.1536, 0.1836, 0.626], ["Si", 0.8275, 0.858, 0.9006], ["O", 0.9597, 0.2398, 0.8051], ["O", 0.826, 0.1349, 0.7545], ["O", 0.4763, 0.7811, 0.6524], ["Si", 0.4288, 0.1096, 0.6742], ["O", 0.1752, 0.8808, 0.7762], ["O", 0.1096, 0.27, 0.7593], ["O", 0.9528, 0.2298, 0.697], ["Ge", 0.0053, 0.3498, 0.8838], ["O", 0.5847, 0.2353, 0.8514], ["O", 0.4056, 0.7363, 0.709], ["O", 0.6761, 0.5022, 0.6605], ["O", 0.3189, 0.6544, 0.6102], ["O", 0.3304, 0.6803, 0.9667], ["O", 0.0162, 0.0336, 0.6132], ["O", 0.4875, 0.9624, 0.6123], ["O", 0.9908, 0.5258, 0.9652], ["O", 0.2623, 0.0098, 0.9218], ["O", 0.9718, 0.0185, 0.7251], ["O", 0.6758, 0.839, 0.6107], ["Ge", 0.7202, 0.2164, 0.6382], ["O", 0.8173, 0.6422, 0.6154], ["Ge", 0.4096, 0.4471, 0.8052], ["O", 0.1358, 0.5067, 0.8236], ["O", 0.8215, 0.5647, 0.8532], ["Ge", 0.9644, 0.7443, 0.8555], ["Ge", 0.5816, 0.6524, 0.9415], ["O", 0.0598, 0.8348, 0.8248], ["Ge", 0.8971, 0.5396, 0.6405], ["O", 0.0165, 0.7327, 0.9274], ["Ge", 0.6634, 0.626, 0.6375], ["Ge", 0.6671, 0.8959, 0.6453], ["Ge", 0.0862, 0.9186, 0.9366], ["Ge", 0.3083, 0.6605, 0.828], ["O", 0.0828, 0.2922, 0.858], ["O", 0.5194, 0.5021, 0.9674], ["O", 0.3387, 0.8034, 0.9146], ["Si", 0.8038, 0.4156, 0.7772], ["O", 0.246, 0.7356, 0.6624], ["O", 0.4451, 0.2541, 0.6895], ["O", 0.9432, 0.406, 0.7655], ["O", 0.6474, 0.3086, 0.7602], ["O", 0.1851, 0.4754, 0.6771], ["O", 0.8226, 0.1346, 0.9629], ["Ge", 0.7988, 0.1115, 0.9258], ["Ge", 0.3254, 0.3648, 0.945], ["O", 0.1944, 0.8334, 0.6135], ["O", 0.8626, 0.8218, 0.8689], ["Ge", 0.3599, 0.6329, 0.6782], ["O", 0.9768, 0.6929, 0.6638], ["O", 0.4617, 0.5396, 0.6736], ["Ge", 0.5408, 0.4418, 0.6878], ["O", 0.3198, 0.1613, 0.8667], ["O", 0.4684, 0.0114, 0.6942], ["O", 0.8268, 0.6464, 0.9669], ["O", 0.5387, 0.1628, 0.6484], ["O", 0.415, 0.5379, 0.9255], ["Ge", 0.2559, 0.9341, 0.7434], ["O", 0.8474, 0.3232, 0.8681], ["Ge", 0.3357, 0.8049, 0.6286], ["O", 0.4203, 0.9301, 0.7448], ["O", 0.6605, 0.1499, 0.9184], ["O", 0.3366, 0.0676, 0.8181], ["Ge", 0.6201, 0.4593, 0.7547]]}, "structure_after_r2scan": {"lattice_angstrom": [[9.228, 5.328, 0.0], [-9.228, 5.328, 0.0], [0.0, 0.0, 47.402]], "sites_fractional": [["Si", 0.9988, 0.5059, 0.5785], ["Si", 0.1703, 0.834, 0.5792], ["Si", 0.9993, 0.0045, 0.5784], ["Si", 0.1638, 0.3343, 0.5767], ["Si", 0.3291, 0.6623, 0.5759], ["Si", 0.3271, 0.1693, 0.5797], ["Si", 0.5016, 0.5048, 0.5791], ["Si", 0.6661, 0.8365, 0.5764], ["Si", 0.4954, 0.9938, 0.5777], ["Si", 0.668, 0.3323, 0.5786], ["Si", 0.8303, 0.6632, 0.5786], ["Si", 0.8291, 0.1694, 0.5782], ["C", 0.165, 0.6679, 0.5639], ["C", 0.3323, 0.0037, 0.5659], ["C", 0.1643, 0.1672, 0.5637], ["C", 0.3336, 0.4985, 0.5646], ["C", 0.4977, 0.8307, 0.5636], ["C", 0.4991, 0.3346, 0.5671], ["C", 0.6679, 0.6688, 0.565], ["C", 0.8333, 0.0035, 0.5649], ["C", 0.6611, 0.1635, 0.5648], ["C", 0.8313, 0.5007, 0.5646], ["C", 0.9992, 0.8333, 0.5676], ["C", 0.9975, 0.3371, 0.5654], ["Si", 0.1659, 0.6668, 0.5248], ["Si", 0.3332, 0.0011, 0.5256], ["Si", 0.1663, 0.1665, 0.5247], ["Si", 0.3337, 0.4995, 0.5249], ["Si", 0.4997, 0.833, 0.5245], ["Si", 0.4994, 0.3331, 0.526], ["Si", 0.667, 0.6665, 0.525], ["Si", 0.8337, 0.0011, 0.5251], ["Si", 0.6651, 0.1657, 0.5251], ["Si", 0.8331, 0.5002, 0.525], ["Si", 1.0, 0.833, 0.5259], ["Si", 0.9993, 0.3342, 0.5253], ["C", 0.1667, 0.5, 0.5118], ["C", 0.3333, 0.8333, 0.5118], ["C", 0.1667, 1.0, 0.5118], ["C", 0.3333, 0.3333, 0.5118], ["C", 0.5, 0.6667, 0.5118], ["C", 0.5, 0.1667, 0.5118], ["C", 0.6667, 0.5, 0.5118], ["C", 0.8333, 0.8333, 0.5118], ["C", 0.6667, 1.0, 0.5118], ["C", 0.8333, 0.3333, 0.5118], ["C", 0.0, 0.6667, 0.5118], ["C", 0.0, 0.1667, 0.5118], ["Si", 0.1667, 0.5, 0.4719], ["Si", 0.3333, 0.8333, 0.4719], ["Si", 0.1667, 1.0, 0.4719], ["Si", 0.3333, 0.3333, 0.4719], ["Si", 0.5, 0.6667, 0.4719], ["Si", 0.5, 0.1667, 0.4719], ["Si", 0.6667, 0.5, 0.4719], ["Si", 0.8333, 0.8333, 0.4719], ["Si", 0.6667, 1.0, 0.4719], ["Si", 0.8333, 0.3333, 0.4719], ["Si", 0.0, 0.6667, 0.4719], ["Si", 0.0, 0.1667, 0.4719], ["C", 0.1667, 0.6667, 0.4586], ["C", 0.3333, 0.0, 0.4586], ["C", 0.1667, 0.1667, 0.4586], ["C", 0.3333, 0.5, 0.4586], ["C", 0.5, 0.8333, 0.4586], ["C", 0.5, 0.3333, 0.4586], ["C", 0.6667, 0.6667, 0.4586], ["C", 0.8333, 0.0, 0.4586], ["C", 0.6667, 0.1667, 0.4586], ["C", 0.8333, 0.5, 0.4586], ["C", 0.0, 0.8333, 0.4586], ["C", 0.0, 0.3333, 0.4586], ["Si", 0.1667, 0.6667, 0.4188], ["Si", 0.3333, 0.0, 0.4188], ["Si", 0.1667, 0.1667, 0.4188], ["Si", 0.3333, 0.5, 0.4188], ["Si", 0.5, 0.8333, 0.4188], ["Si", 0.5, 0.3333, 0.4188], ["Si", 0.6667, 0.6667, 0.4188], ["Si", 0.8333, 0.0, 0.4188], ["Si", 0.6667, 0.1667, 0.4188], ["Si", 0.8333, 0.5, 0.4188], ["Si", 0.0, 0.8333, 0.4188], ["Si", 0.0, 0.3333, 0.4188], ["C", 1.0, 0.5, 0.4056], ["C", 0.1667, 0.8333, 0.4056], ["C", 0.0, 0.0, 0.4056], ["C", 0.1667, 0.3333, 0.4056], ["C", 0.3333, 0.6667, 0.4056], ["C", 0.3333, 0.1667, 0.4056], ["C", 0.5, 0.5, 0.4056], ["C", 0.6667, 0.8333, 0.4056], ["C", 0.5, 1.0, 0.4056], ["C", 0.6667, 0.3333, 0.4056], ["C", 0.8333, 0.6667, 0.4056], ["C", 0.8333, 0.1667, 0.4056], ["Si", 1.0, 0.5, 0.3657], ["Si", 0.1667, 0.8333, 0.3657], ["Si", 0.0, 0.0, 0.3657], ["Si", 0.1667, 0.3333, 0.3657], ["Si", 0.3333, 0.6667, 0.3657], ["Si", 0.3333, 0.1667, 0.3657], ["Si", 0.5, 0.5, 0.3657], ["Si", 0.6667, 0.8333, 0.3657], ["Si", 0.5, 1.0, 0.3657], ["Si", 0.6667, 0.3333, 0.3657], ["Si", 0.8333, 0.6667, 0.3657], ["Si", 0.8333, 0.1667, 0.3657], ["C", 0.1667, 0.6667, 0.3523], ["C", 0.3333, 0.0, 0.3523], ["C", 0.1667, 0.1667, 0.3523], ["C", 0.3333, 0.5, 0.3523], ["C", 0.5, 0.8333, 0.3523], ["C", 0.5, 0.3333, 0.3523], ["C", 0.6667, 0.6667, 0.3523], ["C", 0.8333, 0.0, 0.3523], ["C", 0.6667, 0.1667, 0.3523], ["C", 0.8333, 0.5, 0.3523], ["C", 0.0, 0.8333, 0.3523], ["C", 0.0, 0.3333, 0.3523], ["H", 0.1667, 0.6667, 0.3298], ["H", 0.3333, 0.0, 0.3298], ["H", 0.1667, 0.1667, 0.3298], ["H", 0.3333, 0.5, 0.3298], ["H", 0.5, 0.8333, 0.3298], ["H", 0.5, 0.3333, 0.3298], ["H", 0.6667, 0.6667, 0.3298], ["H", 0.8333, 0.0, 0.3298], ["H", 0.6667, 0.1667, 0.3298], ["H", 0.8333, 0.5, 0.3298], ["H", 0.0, 0.8333, 0.3298], ["H", 0.0, 0.3333, 0.3298], ["Si", 0.9977, 0.5011, 0.9996], ["Si", 0.1705, 0.8345, 0.0018], ["Si", 0.006, 0.9949, 0.9992], ["Si", 0.1679, 0.3349, 0.9995], ["Si", 0.333, 0.666, 0.0011], ["Si", 0.3347, 0.1775, 0.9988], ["Si", 0.5057, 0.4995, 0.0024], ["Si", 0.6631, 0.8263, 0.9992], ["Si", 0.4987, 0.9974, 0.9997], ["Si", 0.6645, 0.3273, 0.0006], ["Si", 0.8326, 0.6604, 0.0013], ["Si", 0.8321, 0.1582, 0.9971], ["C", 0.1662, 0.665, 0.0138], ["C", 0.3354, 0.0059, 0.0126], ["C", 0.1651, 0.1668, 0.0131], ["C", 0.336, 0.5002, 0.0133], ["C", 0.5008, 0.8325, 0.0135], ["C", 0.5022, 0.3327, 0.0143], ["C", 0.6696, 0.6667, 0.0139], ["C", 0.8346, 0.9943, 0.0111], ["C", 0.6679, 0.1615, 0.0122], ["C", 0.8309, 0.4946, 0.014], ["C", 0.0008, 0.8285, 0.0136], ["C", 0.9976, 0.3314, 0.0109], ["Si", 0.1662, 0.6661, 0.0534], ["Si", 0.334, 0.002, 0.0528], ["Si", 0.1662, 0.1666, 0.0528], ["Si", 0.3337, 0.5, 0.0532], ["Si", 0.5005, 0.8335, 0.0531], ["Si", 0.5001, 0.3327, 0.0535], ["Si", 0.6673, 0.667, 0.0535], ["Si", 0.8335, 0.999, 0.0521], ["Si", 0.667, 0.1653, 0.0526], ["Si", 0.8327, 0.4987, 0.0534], ["Si", 0.0001, 0.8325, 0.0533], ["Si", 0.9989, 0.3325, 0.0521], ["C", 0.1667, 0.5, 0.0663], ["C", 0.3333, 0.8333, 0.0663], ["C", 0.1667, 1.0, 0.0663], ["C", 0.3333, 0.3333, 0.0663], ["C", 0.5, 0.6667, 0.0663], ["C", 0.5, 0.1667, 0.0663], ["C", 0.6667, 0.5, 0.0663], ["C", 0.8333, 0.8333, 0.0663], ["C", 0.6667, 1.0, 0.0663], ["C", 0.8333, 0.3333, 0.0663], ["C", 0.0, 0.6667, 0.0663], ["C", 0.0, 0.1667, 0.0663], ["Si", 0.1667, 0.5, 0.1062], ["Si", 0.3333, 0.8333, 0.1062], ["Si", 0.1667, 1.0, 0.1062], ["Si", 0.3333, 0.3333, 0.1062], ["Si", 0.5, 0.6667, 0.1062], ["Si", 0.5, 0.1667, 0.1062], ["Si", 0.6667, 0.5, 0.1062], ["Si", 0.8333, 0.8333, 0.1062], ["Si", 0.6667, 1.0, 0.1062], ["Si", 0.8333, 0.3333, 0.1062], ["Si", 0.0, 0.6667, 0.1062], ["Si", 0.0, 0.1667, 0.1062], ["C", 0.1667, 0.6667, 0.1195], ["C", 0.3333, 0.0, 0.1195], ["C", 0.1667, 0.1667, 0.1195], ["C", 0.3333, 0.5, 0.1195], ["C", 0.5, 0.8333, 0.1195], ["C", 0.5, 0.3333, 0.1195], ["C", 0.6667, 0.6667, 0.1195], ["C", 0.8333, 0.0, 0.1195], ["C", 0.6667, 0.1667, 0.1195], ["C", 0.8333, 0.5, 0.1195], ["C", 0.0, 0.8333, 0.1195], ["C", 0.0, 0.3333, 0.1195], ["Si", 0.1667, 0.6667, 0.1594], ["Si", 0.3333, 0.0, 0.1594], ["Si", 0.1667, 0.1667, 0.1594], ["Si", 0.3333, 0.5, 0.1594], ["Si", 0.5, 0.8333, 0.1594], ["Si", 0.5, 0.3333, 0.1594], ["Si", 0.6667, 0.6667, 0.1594], ["Si", 0.8333, 0.0, 0.1594], ["Si", 0.6667, 0.1667, 0.1594], ["Si", 0.8333, 0.5, 0.1594], ["Si", 0.0, 0.8333, 0.1594], ["Si", 0.0, 0.3333, 0.1594], ["C", 1.0, 0.5, 0.1725], ["C", 0.1667, 0.8333, 0.1725], ["C", 0.0, 0.0, 0.1725], ["C", 0.1667, 0.3333, 0.1725], ["C", 0.3333, 0.6667, 0.1725], ["C", 0.3333, 0.1667, 0.1725], ["C", 0.5, 0.5, 0.1725], ["C", 0.6667, 0.8333, 0.1725], ["C", 0.5, 1.0, 0.1725], ["C", 0.6667, 0.3333, 0.1725], ["C", 0.8333, 0.6667, 0.1725], ["C", 0.8333, 0.1667, 0.1725], ["Si", 1.0, 0.5, 0.2125], ["Si", 0.1667, 0.8333, 0.2125], ["Si", 0.0, 0.0, 0.2125], ["Si", 0.1667, 0.3333, 0.2125], ["Si", 0.3333, 0.6667, 0.2125], ["Si", 0.3333, 0.1667, 0.2125], ["Si", 0.5, 0.5, 0.2125], ["Si", 0.6667, 0.8333, 0.2125], ["Si", 0.5, 1.0, 0.2125], ["Si", 0.6667, 0.3333, 0.2125], ["Si", 0.8333, 0.6667, 0.2125], ["Si", 0.8333, 0.1667, 0.2125], ["C", 0.1667, 0.6667, 0.2258], ["C", 0.3333, 0.0, 0.2258], ["C", 0.1667, 0.1667, 0.2258], ["C", 0.3333, 0.5, 0.2258], ["C", 0.5, 0.8333, 0.2258], ["C", 0.5, 0.3333, 0.2258], ["C", 0.6667, 0.6667, 0.2258], ["C", 0.8333, 0.0, 0.2258], ["C", 0.6667, 0.1667, 0.2258], ["C", 0.8333, 0.5, 0.2258], ["C", 0.0, 0.8333, 0.2258], ["C", 0.0, 0.3333, 0.2258], ["H", 0.1667, 0.6667, 0.2483], ["H", 0.3333, 0.0, 0.2483], ["H", 0.1667, 0.1667, 0.2483], ["H", 0.3333, 0.5, 0.2483], ["H", 0.5, 0.8333, 0.2483], ["H", 0.5, 0.3333, 0.2483], ["H", 0.6667, 0.6667, 0.2483], ["H", 0.8333, 0.0, 0.2483], ["H", 0.6667, 0.1667, 0.2483], ["H", 0.8333, 0.5, 0.2483], ["H", 0.0, 0.8333, 0.2483], ["H", 0.0, 0.3333, 0.2483], ["Ge", 0.331, 0.169, 0.9032], ["Si", 0.216, 0.893, 0.8093], ["O", 0.34, 0.6908, 0.8636], ["O", 0.4337, 0.6135, 0.8141], ["O", 0.514, 0.5249, 0.6138], ["O", 0.0292, 0.9813, 0.9656], ["O", 0.3399, 0.218, 0.9653], ["O", 0.8384, 0.3684, 0.6579], ["O", 0.1821, 0.3547, 0.9654], ["O", 0.1411, 0.808, 0.7148], ["O", 0.6539, 0.3137, 0.9667], ["Ge", 0.3342, 0.8277, 0.9499], ["O", 0.2976, 0.7996, 0.8138], ["Si", 0.9565, 0.2492, 0.7709], ["O", 0.2481, 0.9903, 0.6667], ["O", 0.6432, 0.8012, 0.9645], ["Si", 0.4265, 0.1963, 0.8396], ["O", 0.8148, 0.1693, 0.6122], ["O", 0.2613, 0.0951, 0.7396], ["O", 0.2412, 0.2574, 0.9147], ["O", 0.7841, 0.3585, 0.8085], ["O", 0.2263, 0.3171, 0.8101], ["Ge", 0.1413, 0.8061, 0.6777], ["O", 0.725, 0.779, 0.6589], ["O", 0.1102, 0.7544, 0.8738], ["Si", 0.4884, 0.9039, 0.7157], ["O", 0.7177, 0.6963, 0.9172], ["Ge", 0.655, 0.2962, 0.9302], ["O", 0.1237, 0.2003, 0.6584], ["O", 0.7421, 0.9438, 0.9068], ["O", 0.51, 0.2943, 0.9136], ["Si", 0.1137, 0.2972, 0.6843], ["Ge", 0.8409, 0.0738, 0.72], ["O", 0.0007, 0.5311, 0.6128], ["O", 0.2177, 0.288, 0.7084], ["Si", 0.0963, 0.3307, 0.8244], ["O", 0.4746, 0.4546, 0.7711], ["O", 0.1104, 0.5108, 0.8999], ["Ge", 0.7592, 0.3749, 0.844], ["O", 0.8067, 0.4642, 0.9224], ["O", 0.6132, 0.5053, 0.7195], ["O", 0.4842, 0.9806, 0.9647], ["O", 0.7176, 0.0599, 0.6586], ["O", 0.963, 0.2316, 0.9124], ["O", 0.1613, 0.3226, 0.6109], ["O", 0.4793, 0.3578, 0.8263], ["Ge", 0.1368, 0.1526, 0.7339], ["O", 0.9854, 0.9526, 0.9128], ["O", 0.7944, 0.5529, 0.7695], ["O", 0.6969, 0.3385, 0.6124], ["O", 0.6588, 0.9484, 0.7139], ["Si", 0.9084, 0.5856, 0.9453], ["O", 0.2957, 0.1749, 0.6142], ["Ge", 0.2156, 0.6874, 0.888], ["O", 0.1872, 0.8413, 0.9665], ["Si", 0.151, 0.1802, 0.6258], ["Si", 0.825, 0.8501, 0.9008], ["O", 0.9563, 0.2293, 0.805], ["O", 0.82, 0.1186, 0.7547], ["O", 0.472, 0.7794, 0.6525], ["Si", 0.4222, 0.1036, 0.674], ["O", 0.1707, 0.8738, 0.7761], ["O", 0.1021, 0.254, 0.7589], ["O", 0.947, 0.2234, 0.6971], ["Ge", 0.0059, 0.3435, 0.8835], ["O", 0.5847, 0.2279, 0.8506], ["O", 0.3985, 0.73, 0.7085], ["O", 0.6713, 0.4994, 0.6597], ["O", 0.3167, 0.6527, 0.6101], ["O", 0.3291, 0.6775, 0.9666], ["O", 0.0138, 0.0312, 0.613], ["O", 0.4864, 0.9596, 0.6122], ["O", 0.9887, 0.5216, 0.9653], ["O", 0.2603, 0.0052, 0.9219], ["O", 0.9643, 0.0078, 0.7233], ["O", 0.6722, 0.8308, 0.6109], ["Ge", 0.7153, 0.2104, 0.6382], ["O", 0.8137, 0.6401, 0.6152], ["Ge", 0.4081, 0.4411, 0.8053], ["O", 0.131, 0.4992, 0.8228], ["O", 0.8183, 0.5592, 0.849], ["Ge", 0.9598, 0.7363, 0.855], ["Ge", 0.5797, 0.6489, 0.9419], ["O", 0.0597, 0.834, 0.8252], ["Ge", 0.8871, 0.5311, 0.64], ["O", 0.0158, 0.7273, 0.9272], ["Ge", 0.6608, 0.6256, 0.6366], ["Ge", 0.6624, 0.8919, 0.6451], ["Ge", 0.0845, 0.9129, 0.9369], ["Ge", 0.3033, 0.6531, 0.8278], ["O", 0.0844, 0.2879, 0.8575], ["O", 0.5192, 0.4995, 0.9674], ["O", 0.3347, 0.7987, 0.9145], ["Si", 0.7981, 0.4015, 0.7759], ["O", 0.2402, 0.7292, 0.6619], ["O", 0.4378, 0.2496, 0.6884], ["O", 0.9373, 0.3907, 0.7646], ["O", 0.6418, 0.298, 0.7587], ["O", 0.1794, 0.4691, 0.6771], ["O", 0.8234, 0.1345, 0.9628], ["Ge", 0.7974, 0.105, 0.926], ["Ge", 0.3234, 0.3613, 0.9451], ["O", 0.1938, 0.8328, 0.6134], ["O", 0.8563, 0.8095, 0.8692], ["Ge", 0.3535, 0.6278, 0.6776], ["O", 0.9699, 0.6832, 0.6637], ["O", 0.4559, 0.5354, 0.6733], ["Ge", 0.5354, 0.4375, 0.6868], ["O", 0.3201, 0.1501, 0.867], ["O", 0.4612, 0.0069, 0.6946], ["O", 0.8266, 0.6439, 0.9668], ["O", 0.5338, 0.1567, 0.6484], ["O", 0.4137, 0.535, 0.9256], ["Ge", 0.2485, 0.9233, 0.743], ["O", 0.8533, 0.3264, 0.8669], ["Ge", 0.333, 0.8028, 0.6284], ["O", 0.4137, 0.9219, 0.7446], ["O", 0.6621, 0.1468, 0.9181], ["O", 0.3355, 0.0618, 0.8177], ["Ge", 0.6178, 0.4511, 0.7538]]}, "definitions": "The barrier for holes is the channel's valence edge less the insulator's, and that for electrons is the insulator's conduction edge less the channel's. By our own rule, the glass's valence edge passes over one filled level for every 20 anions, which in oxides usually puts it 0.2 to 0.7 eV under the highest, and with nitrogen can put it further. Its conduction edge passes over up to as many empty levels that are spread over fewer than ten atoms.", "run_times": ["r²SCAN and HSE06 on the channel's crystal (8 atoms): 8 s on 16 vCPUs (Intel Xeon).", "melt, quench and vibrations of the glass with PET-MAD, 6 runs (111 atoms): 1,515 to 1,641 s each on 4 vCPUs (AMD EPYC).", "r²SCAN relaxation of the glass in the DFT code, 6 runs (111 atoms): 100 to 684 s each on 16 vCPUs (AMD EPYC).", "levels of the glass in the DFT code, once with HSE06 and twice with dielectric-dependent PBE0, 6 runs (111 atoms): 326 to 715 s each on 16 vCPUs (AMD EPYC, Intel Xeon).", "melt and quench of the insulator on the channel with PET-MAD, 10 runs (288 atoms): 1,111 to 2,542 s each on 16 vCPUs (AMD EPYC).", "r²SCAN relaxation of the stack in the DFT code, 10 runs (384 atoms): 179 to 761 s each on 16 vCPUs (AMD EPYC, Intel Xeon)."]}